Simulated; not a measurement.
{"formula": "YMnRuP2", "space_group": "I-4m2", "property": "magnetocrystalline anisotropy and orbital moments", "method": {"name": "r²SCAN with spin–orbit coupling, in the projected form, by second variation, summed by tetrahedra", "program": "dft", "known_error": "On 20 ferromagnetic metals in our tests, given their measured structures and orders, it had the measured easy direction for 16 and the anisotropy constant within a factor of two for 10, but another order can reverse its sign. r²SCAN has no unique form for spins that can tilt. On 60 random magnets with small cells, in the DFT code but with smearing, older PAW data and coarser k-meshes, the spin–orbit part in its multicollinear form, which we trust less, differed from the projected form's by a median of 21%, and had the other sign for 6. In the projected form, second variation came within 10% of self-consistent runs for 56 of the 58 of those that had both."}, "notes": ["These values belong to the calculated collinear order, which may well not be the real one, and another order would have others.", "In the calculated order, spins are opposed in half of the Mn–Mn pairs at 3.92 Å and in all at 5.54 Å. The real crystal's pattern can be another.", "The anisotropy is for 0 K, and includes the dipolar energy. We haven't tested the orbital moments against measurements.", "The remaining notes are on the crystal's structure and ground state.", "r²SCAN can give a metal moments that are too large, or that the real one lacks, and can choose the wrong order."], "caution": "The crystal's structure or ground state is in some doubt; see the notes after the results.", "structure": {"cell": {"a": 3.915, "c": 10.042}, "sites": [["Y", "2a", 0, 0, 0], ["Mn", "2c", 0, 0.5, 0.25], ["Ru", "2d", 0, 0.5, 0.75], ["P", "4e", 0, 0, 0.3838]], "relaxed_in": "r²SCAN", "starting_structure": "a calculated one from the Alexandria database"}, "values": {"anisotropy_constant_MJ_per_m3": 0.82, "anisotropy_energy_meV_per_magnetic_atom": 0.39, "easy_axis": "[1 0 0.21]", "hard_axis": "[1 0 −0.73]", "direction_is_clear_of_the_k_point_error": true, "orbital_moments_μB": {"spins along [1 0 0.21]": {"Mn": 0.023, "Ru": -0.002}, "spins along b": {"Mn": 0.03, "Ru": -0.001}}}, "ground_state": {"method": "r²SCAN", "program": "dft", "energy_above_hull_meV_per_atom": 146, "magnetic_order": "antiferromagnetic"}, "notes_on_the_results": {"notes": ["Spin–orbit coupling is added to the collinear state by second variation. In r²SCAN the spin moments within atomic spheres are Mn ±3.10 μB.", "The easiest direction is [1 0 0.21]. Spins along b cost 0.393 meV per magnetic atom more, and along [1 0 −0.73], the hardest, 0.442. The barrier between the first two is K = 0.82 MJ/m³, to within about 0.21 from the k-points and how they are summed. The order has less symmetry than the crystal, and this is for the domain whose spins are reversed by the shortest step along a and kept by that along b.", "In meV per magnetic atom, the energy along b less that along [1 0 0.21] is made of +0.236 from spin–orbit coupling in second variation with smearing, +0.205 from removing the smearing and −0.048 from the dipolar fields between the atoms (without a sample's shape). Half the change in each element's spin–orbit energy is Y −0.004, Mn −0.045, Ru +0.289, P −0.007. That splits what two elements cause together equally between them, and would add up to the first part if second order were exact. The shares leave out what removing the smearing adds, so they are at best a rough guide to which element causes the anisotropy.", "Orbital moments are means over a site's atoms, projected on orthogonalised (Löwdin) atomic orbitals, in second variation, and positive where parallel to the atom's spin.", "The dipolar part is summed over the spin density of the run without spin–orbit coupling. It leaves out each atom's field on itself, taking an atom to be all the points that lie nearest to it.", "In its projected form, r²SCAN sees the spin density only along the direction that is being tested, so a tilt of the spins away from that direction has no exchange field.", "The finest k-mesh has 7,776 points. The directions' energies are summed on it by tetrahedra, which have no smearing but converge more slowly with the k-mesh. The density, the spin and orbital moments and the elements' shares have a Gaussian smearing of 0.1 eV. The PAW data and the cutoff, of 528 eV, are the defaults of the DFT code.", "The remaining notes are on the crystal's structure and ground state.", "In its magnetic order, a distortion strains the crystal by up to 0.3% and shifts atoms by up to 0.04 Å, which is averaged out in the structure that is given."]}, "run_times": {"this_property": ["r²SCAN single point (10 atoms, 288 k-points, spin-polarised): 19 s on 8 vCPUs (Intel Xeon).", "NumPy and SciPy, dipolar sum over the spin density: 3 s on 8 vCPUs (Intel Xeon).", "r²SCAN single point with force-theorem magnetic anisotropy, continued from the converged state, 2 runs (10 atoms, 288 k-points, spin-polarised): 6.1 min (2,304-point k-mesh for the non-self-consistent bands) and 15 min (7,776-point k-mesh for the non-self-consistent bands) on 8 vCPUs (Intel Xeon).", "Together these used 2.9 vCPU-hours."]}}